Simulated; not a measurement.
{"material": "amorphous Si₂₁Te₇₉", "nominal_atomic_percent": {"Si": 21.0, "Te": 79.0}, "how_its_cells_were_made": "A learned potential (a NEP) cooled 6 melts of about 100 atoms (starting temperature 1200 K) at 0.7 K/ps, under 0.3 GPa, and another, PET-MAD, annealed them. VASP, in r²SCAN+rVV10 without spin, then relaxed each glass's atoms and volume at 0 K. The melts were cooled under a load, which was chosen to bring six trial glasses near their measured densities. So fast a quench leaves more disorder than a real glass has, and the composition may really crystallise or unmix.", "cell": "Number 1 of 6. One cell's values scatter about the glass's.", "atoms_in_the_cell": {"Si": 21, "Te": 79}, "structure": {"method": "A learned potential's quench, last relaxed in r²SCAN+rVV10 by our DFT code.", "cubic_cell_side_angstrom": 15.364, "positions_angstrom": {"Si": [[0.29, 14.29, 10.51], [14.86, 10.25, 3.9], [9.31, 5.65, 4.98], [13.47, 6.56, 11.65], [13.35, 13.15, 3.99], [0.68, 3.06, 6.93], [10.19, 6.9, 2.26], [5.7, 6.58, 9.72], [10.38, 15.03, 11.4], [6.89, 12.05, 5.2], [14.56, 2.21, 2.36], [1.46, 1.08, 14.62], [9.42, 1.21, 14.62], [2.14, 13.87, 11.92], [13.8, 5.01, 8.05], [5.08, 13.13, 6.32], [6.54, 1.06, 7.56], [5.55, 6.29, 13.24], [8.42, 4.71, 14.99], [1.28, 3.14, 4.67], [13.17, 8.04, 15.0]], "Te": [[5.05, 0.37, 1.22], [8.78, 1.61, 11.03], [8.85, 0.98, 1.67], [5.56, 8.79, 13.52], [13.8, 8.47, 10.01], [5.7, 14.22, 8.5], [0.93, 14.35, 8.05], [3.51, 11.78, 11.43], [7.3, 0.94, 13.28], [4.87, 12.0, 15.14], [8.85, 7.49, 8.75], [9.4, 12.92, 10.43], [6.75, 7.9, 6.2], [3.7, 3.83, 4.51], [0.93, 5.31, 8.11], [7.49, 4.86, 9.03], [15.25, 8.99, 6.07], [12.2, 1.51, 2.87], [14.63, 1.15, 11.17], [3.98, 13.6, 2.6], [3.92, 5.76, 11.32], [10.26, 4.48, 2.99], [5.13, 7.24, 2.17], [9.11, 2.22, 5.27], [9.17, 10.0, 13.37], [12.41, 10.84, 3.53], [0.02, 10.22, 11.51], [0.11, 6.93, 15.03], [12.33, 15.29, 9.8], [10.35, 12.82, 6.75], [12.61, 14.36, 6.07], [3.81, 0.33, 11.49], [2.91, 2.09, 1.02], [0.46, 12.55, 4.08], [11.64, 6.9, 13.37], [14.58, 2.07, 15.17], [0.14, 5.5, 12.61], [4.64, 5.3, 0.11], [9.56, 8.13, 4.41], [5.39, 2.81, 8.97], [10.69, 10.82, 0.19], [3.69, 11.09, 6.65], [6.97, 8.64, 10.48], [14.12, 11.01, 7.62], [7.81, 12.22, 12.55], [2.67, 10.36, 0.68], [1.49, 13.91, 14.39], [9.08, 1.1, 7.8], [7.8, 13.69, 1.38], [6.74, 3.36, 0.99], [15.08, 4.52, 3.24], [7.68, 5.12, 12.62], [5.41, 10.42, 3.79], [7.82, 10.85, 7.19], [0.66, 8.67, 2.33], [11.43, 10.36, 7.58], [3.73, 14.93, 5.11], [2.8, 8.4, 14.02], [12.63, 7.51, 2.05], [2.22, 1.42, 8.14], [10.57, 3.48, 14.51], [8.93, 13.03, 3.94], [6.91, 5.17, 5.49], [2.03, 10.71, 9.36], [13.25, 10.54, 14.58], [1.96, 2.19, 12.36], [6.82, 10.71, 1.34], [12.69, 14.38, 1.88], [13.7, 12.66, 10.82], [10.5, 5.05, 7.11], [4.44, 7.28, 7.65], [11.12, 14.88, 13.81], [12.66, 6.82, 6.66], [13.55, 2.71, 7.02], [12.53, 4.69, 10.24], [8.64, 7.14, 0.32], [2.97, 6.45, 3.58], [0.65, 0.8, 3.86], [6.39, 1.11, 4.99]]}}, "density": {"method": "The volume that VASP's r²SCAN+rVV10 gave after the learned potential's quench.", "known_error": "It was about 4% under the measured density in 32 chalcogenide glasses and films.", "g_per_cm3": 4.89}, "thermal_conductivity": {"method": "Calculated by the harmonic theory of Allen and Feldman, in r²SCAN+rVV10 without spin, by our plane-wave PAW DFT code. That relaxed the cell's atoms again at its volume, to 0.003 eV/Å, and found its force constants by perturbation theory, at 300 eV and Γ. They were interpolated to 4×4×4 wavevectors, with the long-ranged forces of the Born charges. A mode's diffusivity sums its couplings to the others by the heat flux, and we gave that sum's delta function a Gaussian's standard deviation of 0.29 meV, which is four spacings of the lower half of the modes. The modes have Bose–Einstein statistics, and the structure is frozen at every temperature. Anharmonicity, the long free paths of sound waves, any electrons' heat and a film's interfaces are left out.", "known_error": "It usually reads low, and it failed its check on changes. For about 35 chalcogenide glasses and films at room temperature, it gave a median of about 0.75 of the measured value, and 0.6 to 1.15 for eight in ten. Most bulk selenides read about 0.7, as did Ge₂Sb₂Te₅, the best-measured film, while one laboratory's films and two Te-rich glasses mostly read high. It followed the changes among bulk Ge–Ga–Se glasses, but among like tellurides it did worse than assuming none. Other temperatures are unchecked, and many such glasses soften or crystallise below 600 K.", "at_300_k_w_per_m_k": 0.116, "along_x_y_and_z_at_300_k_w_per_m_k": [0.0983, 0.114, 0.135], "by_temperature_w_per_m_k": {"100 K": 0.108, "150 K": 0.112, "200 K": 0.114, "250 K": 0.115, "300 K": 0.116, "400 K": 0.116, "500 K": 0.117, "600 K": 0.117}}, "dielectric_response": {"method": "Perturbation theory in r²SCAN+rVV10 by our DFT code, on one shifted k-point, with the ions' part from the harmonic modes at Γ. One soft mode can dominate that part in a cell.", "known_error": "These weren't checked against measurements, and defect levels in a quenched cell's gap can inflate them. In 99 chalcogenide cells the electronic constant was a median 6% above that of a method in VASP, and the static one 9%. In this cell, the program warned that the k-points may be too few for this response.", "electronic_dielectric_constant": 12.5, "static_dielectric_constant": 31.8, "mean_born_charges_e": {"Si": 1.98, "Te": -0.53}}, "run_times": ["r²SCAN+rVV10 relaxation, perturbation theory with a field and Allen–Feldman sums in our DFT code (100 atoms): 3,525 s on 16 vCPUs (AMD EPYC)."]}